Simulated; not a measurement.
{"formula": "TlHgCl3", "space_group": "Pnma", "property": "large polarons", "method": {"name": "r²SCAN+rVV10, by Fröhlich's model and Feynman's solution of it, from the band masses, the Born charges and the vibrations at Γ, with the response to a field in r²SCAN", "program": "dft", "known_error": "In our tests on six simple semiconductors and halides, the electrons' coupling lay within 20% of the value that follows from measurements in five (listed by Devreese, arXiv:cond-mat/0004497) and was half of it in CuCl (whose measured phonon we took from memory), and holes, edges of d or f bands and compounds of Pb, Bi or Po weren't tested."}, "notes": ["Spin–orbit coupling is left out. Where an edge is made of the levels of Tl or Hg, other than s levels, it can change that carrier's mass severalfold, and the other values change with the mass.", "Masses are in electron masses, at the polar phonons' energy from each band edge, and α is the Fröhlich coupling. The model leaves out short-range forces, which can trap a carrier whatever its α.", "Here k is in the reciprocal vectors of the cell that is given.", "The remaining notes are on the crystal's structure and ground state.", "Without spin–orbit coupling, the gap in r²SCAN+rVV10 of a halide of Tl or Pb is typically about 10% too narrow."], "structure": {"cell": {"a": 8.911, "b": 4.275, "c": 14.072}, "sites": [["Tl", "4c", 0.0601, 0.25, 0.1704], ["Hg", "4c", 0.3268, 0.25, 0.95], ["Cl", "4c", 0.2201, 0.25, 0.7909], ["Cl", "4c", 0.3441, 0.25, 0.5134], ["Cl", "4c", 0.4594, 0.25, 0.1044]], "relaxed_in": "r²SCAN+rVV10", "starting_structure": "a calculated one from the Materials Project"}, "values": {"electron_frohlich_coupling": 4.63, "electron_polaron_binding_meV": 94, "electron_polaron_mass_m_e": 3.2, "hole_frohlich_coupling": 7.27, "hole_polaron_binding_meV": null, "hole_polaron_mass_m_e": null, "mean_longitudinal_polar_phonon_meV": 19}, "ground_state": {"method": "r²SCAN+rVV10", "program": "dft", "energy_above_hull_meV_per_atom": 0, "magnetic_order": "none"}, "notes_on_the_results": {"notes": ["ε∞ is 4.26 and ε₀ is 16.7, and 1/ε∞ − 1/ε₀, as a mean over directions, is 0.174. The longitudinal polar modes that screen most lie between 14 and 31 meV.", "Electrons, at the zone-boundary point k = (0, 0, 0.5): the conductivity mass is 0.87, and α uses ⟨√m⟩² = 0.94, over 2 bands. Summed over the polar modes, α is 4.63, and with a mean phonon of 19 meV the length √(ħ/2mω) is 14.6 Å. The polaron is bound by 94.3 meV, and its mass is 3.2. With the band's anisotropy, the coupling adds to the polaron's mass, to first order, as α = 5.10 would in a round band. The bands' mixing, which is left out, would make the polaron heavier. By direction and band, the masses run from about 0.40 to 2.3 or more, so one mass stands for them only roughly.", "Holes, at a point near k = (0, 0, 0.39): the conductivity mass is 1.7, and α uses ⟨√m⟩² = 2.5, over 2 bands. Summed over the polar modes, α is 7.27, and with a mean phonon of 19 meV the length √(ħ/2mω) is 9.1 Å. The polaron is bound by 160 meV, and its mass is 84. With the band's anisotropy, the coupling adds to the polaron's mass, to first order, as α = 11.38 would in a round band. The bands' mixing, which is left out, would make the polaron heavier. By direction and band, the masses run from about 0.78 to 27 or more, so one mass stands for them only roughly. The polaron's binding and mass count as no value, since so strongly coupled a carrier may well trap itself and hop, which a large polaron's model doesn't describe. Another valley at the zone-boundary point k = (0, 0.5, 0.5), 0.13 eV further from the gap, is left out.", "Each band within 0.12 eV of an edge is calculated out to 0.4 Å⁻¹ from it, and interpolated smoothly between the calculated directions. The conductivity mass is from the carriers' mean squared speed in those bands, by Boltzmann's weights. Their kT is set to two fifths of the phonons' energy, so that a parabolic band's current would be carried at that energy.", "For the coupling and the range of masses, a band is taken as a parabola in each direction, which understates α and the polaron's mass where it flattens further out. Where it doesn't reach the phonons' energy, the parabola is fitted where it comes nearest to that, and is rough. In the coupling, a split-off band counts by its Boltzmann factor at 300 K, or is left out if it's over 0.04 eV away and flat in some direction. A polaron's mass is the conductivity mass times the factor that Feynman's whole solution gives for the ellipsoid that best fits its band."]}, "run_times": {"this_property": ["r²SCAN+rVV10 finite-difference Γ-point phonons with their ground state (20 atoms, 36 k-points): 2.0 min on 16 vCPUs (AMD EPYC).", "r²SCAN DFPT permittivity and Born charges with their ground state (20 atoms, 36 k-points, further k-points of its own for the field's response): 20 s on 16 vCPUs (AMD EPYC).", "r²SCAN+rVV10 single point with band energies, 5 runs (20 atoms, 16 k-points): from 9 s (bands at 20 k-points) to 24 s (bands at 106 k-points) on 16 vCPUs (AMD EPYC), summing to 69 s.", "r²SCAN+rVV10 single point with band energies (20 atoms, 16 k-points, bands at 1 k-point): 11 s on 4 vCPUs (AMD EPYC).", "Together these used 56 vCPU-minutes."]}}